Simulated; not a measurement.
{"formula": "C13H6F5NO2", "space_group": "P-1", "property": "refractive index and optical absorption", "method": {"name": "r²SCAN+rVV10 by independent particles, moved to HSE06's gap, without excitons, local fields, phonons or spin–orbit coupling", "program": "dft", "known_error": "In our tests on three crystals of molecules or rare-gas atoms the refractive index was 6 to 9% too high, partly because their relaxed cells are denser than the measured ones."}, "notes": ["Local fields, which are strong in a molecule or a molecular ion, would lower the index most along its bonds, and can halve the birefringence, though they hardly changed a carbonate's.", "The onsets rest on HSE06's gap, which is too narrow in such crystals, and leave out excitons, which lower a real edge and so take back much of that error, or reverse it. In our two tests, that gap lay 0.3 and 0.4 eV above the measured edge of absorption.", "Coordinates of k are in the reciprocal axes of the conventional cell.", "The remaining notes are on the crystal's structure and ground state.", "In a crystal of molecules, the gap in r²SCAN+rVV10 was typically 35 to 45% narrower than by G₀W₀ in our tests."], "caution": "The crystal's structure or ground state is in some doubt; see the notes after the results.", "structure": {"cell": {"a": 5.944, "b": 11.299, "c": 9.37, "alpha": 107.62, "beta": 100.13, "gamma": 110.5}, "sites": [["C", "2i", -0.0034, 0.2883, 0.2345], ["C", "2i", 0.0494, 0.832, 0.1748], ["C", "2i", 0.0791, 0.8804, 0.6541], ["C", "2i", 0.0917, 0.7604, 0.2663], ["C", "2i", 0.1111, 0.3415, 0.7259], ["C", "2i", 0.1725, 0.8206, 0.7434], ["C", "2i", 0.1956, 0.1977, 0.9038], ["C", "2i", 0.1775, 0.1627, 0.4125], ["C", "2i", 0.257, 0.3345, 0.3008], ["C", "2i", 0.3626, 0.3758, 0.8048], ["C", "2i", 0.3458, 0.2709, 0.3895], ["C", "2i", 0.4024, 0.3002, 0.8954], ["C", "2i", 0.4103, 0.5177, 0.1997], ["H", "2i", 0.0749, 0.6652, 0.8355], ["H", "2i", 0.2473, 0.6003, 0.0451], ["H", "2i", 0.2432, 0.1128, 0.481], ["H", "2i", 0.3746, 0.8589, 0.7965], ["H", "2i", 0.3772, 0.5375, 0.6654], ["H", "2i", 0.4521, 0.6941, 0.5594], ["O", "2i", 0.1952, 0.4993, 0.1276], ["O", "2i", 0.3684, 0.6765, 0.0234], ["N", "2i", 0.4422, 0.4418, 0.2818], ["F", "2i", 0.0546, 0.4062, 0.6353], ["F", "2i", 0.244, 0.9848, 0.6303], ["F", "2i", 0.2434, 0.928, 0.1639], ["F", "2i", 0.2361, 0.1269, 0.9884], ["F", "2i", 0.3274, 0.7904, 0.3458]], "relaxed_in": "r²SCAN+rVV10", "starting_structure": "a measured one from the Crystallography Open Database"}, "values": {"refractive_index_at_long_wavelengths": 1.82, "electronic_permittivity": 3.31, "refractive_index_at_589_nm": 1.9, "refractive_index_at_589_nm_by_polarisation": {"at 49° from c": 1.46, "at 33° from a": 1.98, "at 41° from b": 2.19}, "birefringence_at_long_wavelengths": 0.6, "birefringence_at_589_nm": 0.726, "abbe_number": 12, "onset_of_direct_absorption_at_1_per_μm_eV": 3.61, "onset_above_band_gap_eV": 0.06, "onset_of_direct_absorption_at_10_per_μm_eV": 3.73, "direct_absorption_at_589_nm_per_μm": 0, "efficiency_of_an_ideal_solar_cell_0.5_μm_thick_by_direct_absorption_percent": 0.8}, "ground_state": {"method": "r²SCAN+rVV10", "program": "dft", "energy_above_hull_meV_per_atom": 308, "magnetic_order": "none"}, "notes_on_the_results": {"notes": ["Every transition is moved up by 0.70 eV, which makes the least direct gap 3.58 eV, as in HSE06. That is also its band gap, to within 0.02 eV.", "The transition across r²SCAN+rVV10's least direct gap, at a point near k = (−0.53, 0.48, 0.36), is weak: its Kane energy 2|p|²/m is 0.11 eV, as a mean over polarisations. The first transition at that point whose mean Kane energy is 1 eV or more lies 0.14 eV higher.", "Some polarisation reaches 1 per μm at 3.58 eV, and at 3.88 eV all of them do, a spread of 0.30 eV. The first polarisation lies at 35° from c and the last at 39° from a, 87° apart.", "Up to 11 eV, the mean ε₂, smoothed by 0.1 eV, has 5 peaks, of which the lowest in energy and the most prominent are 5.7 at 3.9 eV, 3.1 at 5.0 eV, 3.7 at 5.8 eV and 0.81 at 9.2 eV.", "The remaining notes are on the crystal's structure and ground state.", "The crystal's relaxation moved far from the starting structure.", "Its volume ends 8% smaller and its cell's c ends 15% shorter than in the measured structure from which it began. The calculation leaves out thermal and zero-point expansion."]}, "run_times": {"this_property": ["HSE06 single point with band energies (54 atoms, 24 k-points, bands at 5 k-points): 51 s on 32 vCPUs (Intel Xeon).", "r²SCAN+rVV10 single point with independent-particle optics (54 atoms, 36 k-points, 18-point k-mesh for the optics, 240 bands, k·p interpolation between the k-points): 37 s on 16 vCPUs (Intel Xeon).", "r²SCAN+rVV10 single point with independent-particle optics (54 atoms, 36 k-points, 1 k-point for the optics, 76 empty bands): 42 s on 16 vCPUs (Intel Xeon).", "Together these used 48 vCPU-minutes."]}}